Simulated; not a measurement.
{"formula": "C6H12Cl2CuN4O4", "space_group": "P2_1/c", "property": "magnetic ground state among collinear orders", "method": {"name": "r²SCAN+rVV10", "program": "dft", "known_error": "On insulators without a U in our tests, it told rightly whether a magnet has a net moment or is an antiferromagnet in 124 of 135, missed measured ordered moments by 0.4 μB on average, and gave an order to 9 of 22 that really have none. Its competing phases and elements may have used any of our builds. Put on one zero, their energies agreed within 0.13 meV per atom in nine of ten, but about one magnetic run in fifty ended in another state."}, "notes": ["The moments are spins alone, and a site's is that within a sphere whose radius is about 0.4 of its atom's shortest bond.", "A label such as O1 counts that element's sites, in the structure's order.", "r²SCAN binds monovalent Cu in oxides too weakly against divalent Cu and the metal, by about 0.1 eV for each Cu atom in our test against measurement. So it makes Cu₂O unstable against CuO and Cu, though the real one is stable. r²SCAN binds monovalent Cu in halides too weakly against divalent Cu and the metal, by 0.3 to 0.5 eV for each Cu atom in our tests against measurement. So it makes the real CuCl, CuBr and CuI unstable, and halides with less Cu too stable.", "Without a U, the gap in r²SCAN+rVV10 of a compound with moments on an open d shell can be several times too narrow."], "caution": "Some of these results are doubtful; see the notes after them.", "structure": {"cell": {"a": 8.265, "b": 7.292, "c": 10.769, "beta": 119.3}, "sites": [["Cu", "2a", 0, 0, 0], ["C", "4e", 0.166, 0.1748, 0.4576], ["C", "4e", 0.2162, 0.0278, 0.8603], ["C", "4e", 0.2991, 0.2025, 0.9404], ["O", "4e", 0.0515, 0.238, 0.4922], ["O", "4e", 0.1012, 0.5669, 0.3771], ["N", "4e", 0.1809, -0.0023, 0.443], ["N", "4e", 0.2757, 0.5267, 0.273], ["H", "4e", 0.0973, 0.5921, 0.9578], ["H", "4e", 0.2571, 0.5464, 0.8977], ["H", "4e", 0.2493, 0.6574, 0.2336], ["H", "4e", 0.3712, 0.2227, 0.3943], ["H", "4e", 0.3801, 0.0403, 0.7669], ["H", "4e", 0.4005, 0.1618, 0.0497], ["Cl", "4e", 0.3491, 0.5591, 0.731]], "relaxed_in": "r²SCAN+rVV10", "starting_structure": "a measured one from the Crystallography Open Database"}, "values": {"magnetic_order": "ferromagnetic", "kind_of_order_is_decided_in_this_method": false, "net_moment_μB_per_formula_unit": 1.0, "magnetisation_T": 0.041, "site_moments_μB": {"Cu": 0.71, "O1": 0.05, "O2": 0.05}, "list_of_orders": [{"order": "parallel spins", "energy_meV_per_magnetic_atom": 0}, {"order": "spins opposed in all of the Cu–Cu pairs at 6.50 Å, none at 7.29 Å and all at 8.19 Å", "energy_meV_per_magnetic_atom": 0.0}, {"order": "spins opposed in none of the Cu–Cu pairs at 6.50 Å, none at 7.29 Å and all at 8.19 Å", "energy_meV_per_magnetic_atom": 0.1}, {"order": "spins opposed in half of the Cu–Cu pairs at 6.50 Å, none at 7.29 Å and half at 8.19 Å", "energy_meV_per_magnetic_atom": 0.1}]}, "ground_state": {"method": "r²SCAN+rVV10", "program": "dft", "energy_above_hull_meV_per_atom": 103}, "notes_on_the_results": {"notes": ["By their coarse meshes of k-points, the list's energies can be several meV off.", "The lowest orders that were compared lie within 1 meV per magnetic atom of each other, so in this method the crystal would order only below about 10 K, if at all, unless other pairs of spins couple more strongly.", "The magnetic order is undecided, since the lowest states are too close to rank with confidence. One of them has opposed spins and no net moment, and the values are for another.", "This is the lowest state found from seven collinear starts. The list's distances and energies, per Cu, are from rougher runs with fewer k-points, on the structure relaxed from parallel spins. With the full k-points, and relaxed only where that promised a gain, the best other state lies within 0.1 meV per Cu of it. The list leaves out further states, from +0.1 up."]}}